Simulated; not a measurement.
{"formula": "V4GaSnN2", "space_group": "P-6m2", "property": "magnetic moments under pressure", "method": {"name": "r²SCAN, from cells of slightly less and more volume with the shape and atoms relaxed, at 0 K", "program": "dft", "known_error": "In our tests of r²SCAN on three strongly magnetic metals, the net moment's fall with pressure was within 12% of the measured one in two of them, but three times too small in YFe₂, and in 29 crystals whose d ln m/d ln V was 1 or more, another meta-GGA found no magnetic order in half, and typically differed by a factor of two in the rest."}, "notes": ["r²SCAN can give V, Cr or Mn moments that are too large, or that the real metal lacks, and may then make it far too soft. In one test, on ten metals in which a third or more of the atoms were of those elements and had at least 1 μB, three bulk moduli were 24 to 43% below the measured ones, and the rest within 18%.", "The values leave out spin–orbit coupling.", "The remaining notes are on the crystal's structure and ground state.", "r²SCAN can give a metal moments that are too large, or that the real one lacks, and can choose the wrong order."], "caution": "Some of these results are doubtful; see the notes after them.", "structure": {"cell": {"a": 3.06, "c": 12.647}, "sites": [["V", "2g", 0, 0, 0.3206], ["V", "2h", "1/3", "2/3", 0.1631], ["Ga", "1a", 0, 0, 0], ["Sn", "1d", "1/3", "2/3", 0.5], ["N", "2i", "2/3", "1/3", 0.2433]], "relaxed_in": "r²SCAN", "starting_structure": "a calculated one from the Open Quantum Materials Database"}, "values": {"log_moment_slope_with_log_volume": 3.2, "hydrostatic_bulk_modulus_GPa": 128}, "ground_state": {"method": "r²SCAN", "program": "dft", "energy_above_hull_meV_per_atom": 89, "magnetic_order": "antiferromagnetic"}, "notes_on_the_results": {"notes": ["With 2% less and more volume (steps of 0.02 in ln V), and the shape and atoms relaxed, in the same magnetic order, the pressure changes by +2.70 and −2.43 GPa, which is a bulk modulus of 128 GPa. Each 1% of volume changes a by 0.37% and c by 0.26%.", "The integral of the spin density's size, which is 0.74 μB per atom, changes by −6.89% when squeezed and by +5.90% when stretched, so d ln m/d ln V is 3.20.", "Its elastic constants give a hydrostatic bulk modulus of 121 GPa instead, so the modulus and any slopes are rough."]}, "run_times": {"this_property": ["r²SCAN relaxation in a fixed cell, 7 runs (16 atoms, 512 k-points, spin-polarised): from 20 s to 86 s (both of those: 3 steps) on 16 vCPUs, summing to 6.2 min."]}}